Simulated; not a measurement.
{"property": "formation energy and charge levels of a defect in a 2D semiconductor or insulator", "host": "monolayer GaSe (GaSe type)", "formula": "GaSe", "defect": "C on a site of Se", "symbol": "C_Se", "series": ["Atoms on a site of Se, in monolayer GaSe, with what is put in changing", "Monolayers with C on the site of an anion, with the host changing"], "method": "Plane-wave PAW DFT in our DFT code, on a free-standing monolayer that repeats only in its plane, with no symmetry and no vibrations. r²SCAN+rVV10 made 87 rough relaxations in a cell of 48 sites at one k-point, from different sites, remade bonds, random moves and net spins, and from the lowest neutral shapes among 120 relaxations in the learned potential PET-MAD and in another. r²SCAN+rVV10 relaxed the lowest few at each charge in the main cell of 144 sites at Γ, and HSE06, which has no dispersion here, relaxed the lowest few of those, and each charge's shape at the next. r²SCAN+rVV10 also tried HSE06's lowest. rev-vdW-DF2 relaxed only r²SCAN+rVV10's lowest, or failing that HSE06's. Each of these three functionals has its own lattice, which is held. Forces were brought under 0.025 eV/Å. The charges from −2 to +2 were tried. The screened hybrid is a single point on HSE06's structure. It is r²SCAN with a share of exact exchange that follows the sheet's calculated screening, from 13% at short range to 100% at long range. Spin–orbit coupling is only in the values that name it, which are single points with any moment along the normal. Each listed charge's lowest state in the main cell was tested by our DFT code's search for lower electronic states. A charged cell is corrected to a lone defect by our own form of the dielectric-slab correction (after Komsa and others, Phys. Rev. X 4, 031044), with r²SCAN+rVV10's static polarisabilities and the far atoms' potentials.", "lab_check_and_known_error": "This kind missed its lab check for levels, sites and ionisation energies, and passed it for the type of doping. The levels were measured by tunnelling in Mo and W dichalcogenides on substrates, while these sheets are free, and are themselves uncertain by 0.1 to 0.35 eV. With spin–orbit shifts added, HSE06's one-electron levels missed 21 measured depths by 0.30 eV on average (14% of the gap, against a mark of 10%), mostly by being shallower, and ordered 87% of clearly different pairs rightly. Its charge transition levels missed 12 by 0.29 eV (15%), the screened hybrid's by 0.27 (14%), and both ordered only 55% rightly. HSE06 had the measured type of doping in 24 of 26 cases, and the site, shape or spin in 10 of 14, some of them measured on thicker crystals, and two hosts' ionisation energies missed by 3% on average. Before doubtful measurements were set aside those were 25 of 29, 10 of 15 and, for three hosts, 6%. No formation energy was checked against a measurement. In r²SCAN+rVV10, and mostly in Mo and W dichalcogenides, a cell about twice as large moved formation energies and levels by 0.02 eV on average (under 1% of the mean energy or gap), though a shallow carrier's can move by 0.2. In that functional VASP repeated 49 formation energies to 0.02 eV on average (0.7% of their mean size), and 99 levels to under 0.01 eV (0.3% of the gap). In 59 cases from across this kind, a search with three times the starts found an HSE06 state that was over 0.1 eV lower (4% of a typical gap) at 10 of 195 charges, by up to 0.85 eV, though at none in a Mo or W dichalcogenide.", "definitions": "A defect counts as named while its guests stay near their sites and no other atom leaves its own by most of a bond. Other defects of the same atoms, such as swaps, weren't searched in full. Charge transition levels are thermodynamic, between the lowest shapes and spins found at each charge, and include the weakly screened energy of charging a sheet in vacuum. Of the band gaps, only the screened hybrid's and G₀W₀'s have that energy too, so a level just beyond another method's edge (a negative depth) can be inside a free sheet's gap. The screened hybrid's depths can be a few tenths of an eV too large, as its gap is mostly wider than G₀W₀'s and lacks spin–orbit coupling. A substrate or a dielectric would narrow the gap, and make donors and acceptors shallower. A carrier spreads over the cell if its mean weight on the outer half of the atoms is over 60% of that on all. A charge that is only such a carrier isn't counted, and a method that doesn't hold a charge has no value for its levels. A defect that is positive at mid-gap acts as a donor, and one that is negative as an acceptor, while a neutral one may still be a deep trap. There two charges are given where a level lies within 0.1 eV, and a neutral defect's spread carrier counts as given up. The screening length is 2π times the in-plane polarisability. One-electron levels are Kohn–Sham eigenvalues above that method's valence band, aligned by the far atoms with no charge correction. They're among the ten bands on either side of the last filled one, less those that spread over the cell. Without spin or spin–orbit coupling each holds two electrons. HSE06's solid reservoirs have r²SCAN+rVV10's cells, which are scaled to its own minimum unless they hold layers, chains or molecules. In a limit that is rich in one of the host's elements, the monolayer sets the other's, and no further compound is considered. A method in which the monolayer is unstable against its elements has no such limits. Heights count from the bent sheet, and nearest atoms are in Å from the defect's middle, with z along the normal. Moments are Hirshfeld's. A small v is a vacancy.", "notes": ["In HSE06 the charge +1 is stable over less than 0.15 eV, which is within the method's error."], "host_values": {"lattice_constants_Å": {"HSE06": [3.776], "r²SCAN+rVV10": [3.751], "rev-vdW-DF2": [3.793]}, "bonds_in_HSE06_Å": {"Ga–Ga": [2.46], "Ga–Se": [2.47]}, "band_gap_eV": {"HSE06": 2.85, "screened hybrid": 3.74, "r²SCAN+rVV10": 2.59, "rev-vdW-DF2": 1.86, "r²SCAN+rVV10 with spin–orbit coupling": 2.57, "G₀W₀ from r²SCAN, on HSE06's structure": 3.68}, "valence_band_from_the_vacuum_eV": {"HSE06": -6.31, "screened hybrid": -6.79, "r²SCAN+rVV10": -6.08, "rev-vdW-DF2": -6.02, "r²SCAN+rVV10 with spin–orbit coupling": -6.06}, "static_screening_length_in_r²SCAN+rVV10_Å": 37.5, "carriers_trapped_by_the_perfect_sheet": {"about": "In the same cells and methods, the sheet with no defect was searched for a pair of holes or of electrons that traps itself, from joined atoms and broken bonds, and in HSE06 for a single carrier, from a few distortions. A positive depth means that they are lower trapped than in the band, and a negative one that the state is metastable. No barrier to trapping was calculated, and none of this was checked against a measurement.", "states": [{"carriers": "two electrons", "structure_in_HSE06": "One Ga lies 0.44 Å inwards and 0.91 Å sideways from a site of Ga, with 2 Ga at 2.42 and 2.65 Å and 2 Se at 2.49 Å. From it, that site's other neighbours are 1 Se at 3.48 Å. One Ga lies 0.45 Å inwards and 0.92 Å sideways from a site of Ga, with 2 Ga at 2.42 and 2.65 Å and 2 Se at 2.48 and 2.50 Å. From it, that site's other neighbours are 1 Se at 3.50 Å. Those two sites are 4.51 Å apart.", "transition": "(0/-2)", "below_the_conduction_band_eV": {"HSE06": -0.55, "screened hybrid": -0.11, "r²SCAN+rVV10": -0.57}}, {"carriers": "a hole", "structure_in_HSE06": "No bond is made or broken. The largest moment is 0.08 μB, on Se.", "transition": "(+1/0)", "above_the_valence_band_eV": {"HSE06": -0.27, "screened hybrid": 0.17}}, {"carriers": "two holes", "structure_in_HSE06": "Of the host's atoms, these have drawn apart: Ga–Ga from 2.46 to 4.26 Å.", "transition": "(+2/0)", "above_the_valence_band_eV": {"HSE06": -0.57, "screened hybrid": -0.21, "r²SCAN+rVV10": -0.91}}]}, "formation_energy_eV_per_formula_unit": {"HSE06": -1.42, "r²SCAN+rVV10": -1.26, "rev-vdW-DF2": -1.06}}, "formation_energy_when_neutral_eV": {"from graphite and solid Se (P3_121)": {"HSE06": 4.44, "r²SCAN+rVV10": 4.32, "rev-vdW-DF2": 4.05}, "on the two limits": "They are lower bounds, since a guest's own compounds with the host's elements may form first, which can raise them by several eV.", "Ga-rich, with C from graphite": {"HSE06": 3.02, "r²SCAN+rVV10": 3.06, "rev-vdW-DF2": 2.99}, "Se-rich, with C from graphite": {"HSE06": 4.44, "r²SCAN+rVV10": 4.32, "rev-vdW-DF2": 4.05}}, "charge_with_the_Fermi_level_at_mid_gap": {"HSE06": "0", "screened hybrid": "0 or -1", "r²SCAN+rVV10": "-1", "rev-vdW-DF2": "0"}, "charges_stable_within_the_gap": {"HSE06": [1, 0, -1], "screened hybrid": [1, 0, -1]}, "charge_transition_levels": [{"transition": "(+2/+1)", "from_the_vacuum_eV": {"HSE06": -6.64, "screened hybrid": -6.85, "r²SCAN+rVV10": -6.82, "rev-vdW-DF2": -6.77, "r²SCAN+rVV10 with spin–orbit coupling": -6.82}, "above_the_valence_band_eV": {"HSE06": -0.33, "screened hybrid": -0.06, "r²SCAN+rVV10": -0.73, "rev-vdW-DF2": -0.75, "r²SCAN+rVV10 with spin–orbit coupling": -0.76}, "below_the_conduction_band_eV": {"HSE06": 3.17, "screened hybrid": 3.8, "r²SCAN+rVV10": 3.32, "rev-vdW-DF2": 2.62, "r²SCAN+rVV10 with spin–orbit coupling": 3.33}, "notes_on_the_results": {"caution": ["In HSE06 and the screened hybrid the perfect sheet's own level for trapped holes is deeper than this one or within 0.2 eV of it, so in this step the defect holds them little better, if at all."]}}, {"transition": "(+1/0)", "from_the_vacuum_eV": {"HSE06": -6.28, "screened hybrid": -6.33, "r²SCAN+rVV10": -6.23, "rev-vdW-DF2": -6.22, "r²SCAN+rVV10 with spin–orbit coupling": -6.22}, "above_the_valence_band_eV": {"HSE06": 0.03, "screened hybrid": 0.47, "r²SCAN+rVV10": -0.15, "rev-vdW-DF2": -0.2, "r²SCAN+rVV10 with spin–orbit coupling": -0.17}, "below_the_conduction_band_eV": {"HSE06": 2.82, "screened hybrid": 3.27, "r²SCAN+rVV10": 2.74, "rev-vdW-DF2": 2.07, "r²SCAN+rVV10 with spin–orbit coupling": 2.73}}, {"transition": "(0/-1)", "from_the_vacuum_eV": {"HSE06": -4.76, "screened hybrid": -5.02, "r²SCAN+rVV10": -4.89, "rev-vdW-DF2": -4.78, "r²SCAN+rVV10 with spin–orbit coupling": -4.89}, "above_the_valence_band_eV": {"HSE06": 1.55, "screened hybrid": 1.77, "r²SCAN+rVV10": 1.19, "rev-vdW-DF2": 1.24, "r²SCAN+rVV10 with spin–orbit coupling": 1.17}, "below_the_conduction_band_eV": {"HSE06": 1.3, "screened hybrid": 1.96, "r²SCAN+rVV10": 1.4, "rev-vdW-DF2": 0.63, "r²SCAN+rVV10 with spin–orbit coupling": 1.4}}, {"transition": "(-1/-2)", "from_the_vacuum_eV": {"HSE06": -3.02, "screened hybrid": -3.0, "r²SCAN+rVV10": -3.03, "rev-vdW-DF2": -3.38, "r²SCAN+rVV10 with spin–orbit coupling": -3.03}, "above_the_valence_band_eV": {"HSE06": 3.29, "screened hybrid": 3.8, "r²SCAN+rVV10": 3.05, "rev-vdW-DF2": 2.64, "r²SCAN+rVV10 with spin–orbit coupling": 3.02}, "below_the_conduction_band_eV": {"HSE06": -0.45, "screened hybrid": -0.06, "r²SCAN+rVV10": -0.46, "rev-vdW-DF2": -0.77, "r²SCAN+rVV10 with spin–orbit coupling": -0.46}, "notes_on_the_results": {"caution": ["In HSE06 and the screened hybrid the perfect sheet's own level for trapped electrons is deeper than this one or within 0.2 eV of it, so in this step the defect holds them little better, if at all."]}}], "agreement_of_the_methods": "HSE06, r²SCAN+rVV10 and rev-vdW-DF2 agree on the sign of the formation energy from the elements, and span 0.39 eV, or 9% of the largest. HSE06, screened hybrid, r²SCAN+rVV10 and rev-vdW-DF2 disagree on its charge at mid-gap, though a level lies close to there. From the vacuum, the 4 functionals' (+2/+1) levels span 0.21 eV, or 7% of HSE06's gap. From the vacuum, the 4 functionals' (+1/0) levels span 0.11 eV, or 4% of HSE06's gap. From the vacuum, the 4 functionals' (0/-1) levels span 0.26 eV, or 9% of HSE06's gap. From the vacuum, the 4 functionals' (-1/-2) levels span 0.38 eV, or 13% of HSE06's gap.", "states": [{"charge": 2, "method": "HSE06", "net_spin_μB": 0, "structure": "One Ga lies 1.11 Å outwards and 0.30 Å sideways from a site of Ga, with 3 Se at 2.33 (×2) and 2.37 Å. From it, that site's other neighbours are 1 Ga at 3.54 Å. One Se lies 1.12 Å inwards and 0.48 Å sideways from a site of Se, with 4 Ga at 2.37 and 2.66 (×3) Å. One C lies 1.61 Å inwards and 0.51 Å sideways from a site of Se, with 4 Ga at 1.95, 2.03, 2.08 and 2.12 Å. Around a taken site of Se, Ga–Ga has closed from 3.78 to 3.31 Å. Of the host's atoms, these have drawn apart: Ga–Ga from 2.46 to 2.97 Å. The sheet bends by 0.5 Å across the cell.", "Bader_charges_e": ["Ga +1.08", "Se -0.86", "C -1.49"], "one_electron_levels_in_the_gap_eV": {"HSE06": ["2.20: empty, 55% on Ga, 44% on Se", "2.35: empty, 66% on Ga, 32% on Se", "2.52: empty, 51% on Ga, 42% on Se, 7% on C", "2.70: empty, 61% on Ga, 36% on Se", "2.73: empty, 56% on Ga, 44% on Se", "2.80: empty, 56% on Ga, 42% on Se"], "r²SCAN+rVV10 with spin–orbit coupling": ["1.76 (×2): empty", "1.92 (×2): empty", "2.10 (×2): empty", "2.25 (×2): empty", "2.35 (×2): empty", "2.44 (×4): empty"]}, "charge_correction_eV": 2.96, "nearest_atoms": ["Ga -0.76 -0.59 -2.53", "Se -0.68 1.41 -1.26", "C 1.57 -1.02 0.67", "Ga 2.99 -0.31 1.81", "Ga -0.19 -0.04 0.92", "Ga 2.54 -0.57 -1.12", "Ga 1.34 -3.13 0.67", "Se -2.85 -1.52 -2.89", "Se 1.30 -1.54 -3.05", "Ga -2.79 3.01 -0.99", "Ga 1.38 3.05 -0.85", "Se -2.20 -1.26 1.73", "Se -0.50 -4.38 1.93", "Se 2.93 -4.46 2.10", "Ga 1.20 -3.77 -1.70", "Se 1.18 5.04 -2.23", "Se -2.50 5.07 -2.27", "Ga -2.59 3.01 1.45", "Se -0.60 1.83 2.46", "Se 3.01 1.71 -2.00", "Ga -2.59 -3.73 -1.63", "Se -4.43 1.97 -2.44", "Se 4.98 -1.45 2.43"], "next_states_found": [{"higher_by_eV": {"HSE06": 0.13}, "net_spin_μB": 0, "structure": "One C lies 1.50 Å inwards and 0.48 Å sideways from a site of Se, with 4 Ga at 1.96, 1.98, 2.10 and 2.13 Å. Around a taken site of Se, Ga–Ga has closed from 3.78 to 3.23 Å. Of the host's atoms, these have drawn apart: Ga–Ga from 2.46 to 2.96 Å and Ga–Ga from 2.46 to 3.70 Å. The sheet bends by 0.4 Å across the cell."}]}, {"charge": 1, "method": "HSE06", "net_spin_μB": 1, "structure": "One C lies 1.50 Å inwards and 0.50 Å sideways from a site of Se, with 4 Ga at 1.93, 2.03 and 2.10 (×2) Å. Around a taken site of Se, Ga–Ga has closed from 3.78 to 3.32 Å. Of the host's atoms, these have drawn apart: Ga–Ga from 2.46 to 2.97 Å. The sheet bends by 0.4 Å across the cell.", "largest_moments_μB": ["Ga 0.20", "Ga 0.17", "Se 0.14", "Se 0.13", "Se 0.08", "C 0.07", "Se 0.06"], "Bader_charges_e": ["C -1.48"], "one_electron_levels_in_the_gap_eV": {"HSE06": ["2.67: up, empty, 51% on Ga, 45% on Se", "2.78: up, empty, 62% on Ga, 34% on Se, 5% on C", "0.82: down, empty, 47% on Se, 46% on Ga, 6% on C", "2.69: down, empty, 51% on Ga, 46% on Se", "2.80: down, empty, 61% on Ga, 34% on Se, 5% on C"], "r²SCAN+rVV10 with spin–orbit coupling": ["0.35: empty", "2.31 (×2): empty", "2.36 (×2): empty", "2.51: empty"]}, "charge_correction_eV": 0.74, "nearest_atoms": ["C 0.22 0.12 0.79", "Ga 1.58 0.93 1.89", "Ga -1.64 0.95 0.87", "Ga -0.05 -1.96 0.76", "Ga 1.13 0.64 -1.03", "Se -1.92 -3.16 2.05", "Se -3.69 -0.08 1.89", "Ga -0.26 -2.45 -1.62", "Ga -2.18 0.90 -1.74", "Se 1.54 -3.26 2.20", "Se -2.05 3.00 2.19", "Se -0.29 -0.21 -2.81", "Se 3.59 -0.19 2.51"]}, {"charge": 0, "method": "HSE06", "net_spin_μB": 0, "structure": "One C lies 1.45 Å inwards and 0.47 Å sideways from a site of Se, with 4 Ga at 1.91, 2.07 (×2) and 2.10 Å. Around a taken site of Se, Ga–Ga has closed from 3.78 to 3.32 Å. Of the host's atoms, these have drawn apart: Ga–Ga from 2.46 to 2.96 Å. The sheet bends by 0.3 Å across the cell.", "Bader_charges_e": ["C -1.50"], "one_electron_levels_in_the_gap_eV": {"HSE06": ["0.11 (×2): filled, 60% on Se, 38% on Ga"], "r²SCAN+rVV10 with spin–orbit coupling": ["0.11 (×4): filled", "2.41 (×2): empty", "2.50 (×2): empty"]}, "nearest_atoms": ["C 0.20 0.12 0.85", "Ga 1.57 0.91 1.92", "Ga -0.04 -1.94 0.78", "Ga -1.70 0.94 0.78", "Ga 1.09 0.63 -0.99", "Se -3.70 -0.08 2.06", "Se -1.92 -3.16 2.06", "Ga -2.20 0.97 -1.61", "Ga -0.26 -2.39 -1.61", "Se -2.05 2.98 2.22", "Se 1.56 -3.26 2.22", "Se -0.31 -0.18 -2.78", "Se 3.62 -0.19 2.54", "Se 1.64 3.23 2.54"], "next_states_found": [{"higher_by_eV": {"HSE06": 0.26}, "net_spin_μB": 0, "structure": "One C lies 0.75 Å inwards from a site of Se, with 3 Ga at 1.97 Å."}]}, {"charge": -1, "method": "HSE06", "net_spin_μB": 1, "structure": "One C lies 0.64 Å inwards from a site of Se, with 3 Ga at 1.96 Å. Around a taken site of Se, Ga–Ga has closed from 3.78 to 3.30 Å (×3).", "largest_moments_μB": ["C 0.64"], "Bader_charges_e": ["C -1.25"], "one_electron_levels_in_the_gap_eV": {"HSE06": ["0.14 (×2): up, filled, 58% on Se, 39% on Ga", "0.74: up, filled, 39% on Se, 32% on Ga, 29% on C", "0.19 (×2): down, filled, 54% on Se, 41% on Ga, 5% on C", "2.67: down, empty, 40% on C, 36% on Ga, 24% on Se"], "r²SCAN+rVV10 with spin–orbit coupling": ["0.14 (×2): filled", "0.18 (×2): filled", "0.75: filled", "2.23: empty"]}, "charge_correction_eV": 0.73, "nearest_atoms": ["C 0.00 0.00 1.72", "Ga 1.65 0.95 1.25", "Ga 0.00 -1.91 1.25", "Ga -1.65 0.95 1.25", "Ga 0.00 -2.15 -1.22", "Ga -1.86 1.08 -1.22", "Ga 1.86 1.08 -1.22", "Se -1.85 3.21 2.35", "Se -3.70 0.00 2.35", "Se 1.85 -3.21 2.35", "Se 3.71 0.00 2.35", "Se 1.85 3.21 2.35", "Se -1.85 -3.21 2.35"], "next_states_found": [{"higher_by_eV": {"HSE06": 1.0}, "net_spin_μB": 1, "structure": "One Ga lies 1.25 Å outwards and 0.50 Å sideways from a site of Ga, with 1 C at 1.98 Å and 2 Se at 2.57 Å. From it, that site's other neighbours are 1 Ga at 3.31 Å. One C lies 1.35 Å inwards and 0.45 Å sideways from a site of Se, with 4 Ga at 1.98 and 2.05 (×3) Å. Around a taken site of Se, Ga–Ga has closed from 3.78 to 3.28 Å. Those two sites are 2.46 Å apart. The sheet bends by 0.3 Å across the cell."}]}, {"charge": -2, "method": "HSE06", "net_spin_μB": 0, "structure": "One C lies 0.39 Å inwards from a site of Se, with 3 Ga at 1.93 Å. Around a taken site of Se, Ga–Ga has closed from 3.78 to 3.12 Å (×3).", "Bader_charges_e": ["C -1.44"], "one_electron_levels_in_the_gap_eV": {"HSE06": ["0.05 (×3): filled, 62% on Se, 35% on Ga", "0.30 (×2): filled, 52% on Se, 42% on Ga, 7% on C", "1.74: filled, 45% on C, 32% on Ga, 24% on Se"], "r²SCAN+rVV10 with spin–orbit coupling": ["0.06 (×4): filled", "0.08 (×2): filled", "0.30 (×4): filled", "1.69 (×2): filled"]}, "charge_correction_eV": 2.97, "nearest_atoms": ["C 0.00 0.00 2.02", "Ga -1.56 0.90 1.34", "Ga 0.00 -1.80 1.34", "Ga 1.56 0.90 1.34", "Se -1.85 3.23 2.39", "Se 1.87 -3.22 2.39", "Se 3.72 -0.01 2.39", "Se 1.85 3.23 2.39", "Se -3.72 -0.01 2.39", "Se -1.87 -3.22 2.39"]}], "lowest_neutral_shapes_of_the_search": [{"method": "r²SCAN+rVV10, roughly, in the small cell", "above_the_lowest_eV": 0.0, "net_spin_μB": 0, "structure": "One C lies 1.43 Å inwards and 0.46 Å sideways from a site of Se, with 4 Ga at 1.90, 2.06 (×2) and 2.11 Å. Of the host's atoms, these have drawn apart: Ga–Ga from 2.43 to 2.92 Å. The sheet bends by 0.2 Å across the cell."}, {"method": "r²SCAN+rVV10, roughly, in the small cell", "above_the_lowest_eV": 0.02, "net_spin_μB": 0, "structure": "One C lies 0.75 Å inwards from a site of Se, with 3 Ga at 1.95 Å."}], "run_times": ["r²SCAN+rVV10 single point in our DFT code (48 atoms): 17 s on 4 vCPUs (AMD EPYC).", "r²SCAN+rVV10 rough relaxations of the search, up to eight in turn, in our DFT code, 16 runs (48 atoms): 125 to 2,345 s each on 4 vCPUs (AMD EPYC, Intel Xeon).", "relaxations with a learned potential, and not DFT (48 atoms): 10 s on one shared H100.", "relaxations with the learned potential PET-MAD, and not DFT (48 atoms): 153 s on 16 vCPUs (AMD EPYC).", "r²SCAN+rVV10 single point in our DFT code, 7 runs (144 atoms): 64 to 207 s each on 16 vCPUs (AMD EPYC, Intel Xeon).", "r²SCAN+rVV10 relaxation in our DFT code, 9 runs (144 atoms): 94 to 406 s each on 16 vCPUs (AMD EPYC, Intel Xeon).", "HSE06 single point in our DFT code (144 atoms): 14 s on one H200.", "HSE06 relaxation in our DFT code, 15 runs (144 atoms): 13 to 31 s each on one H200.", "HSE06 search for a lower electronic state in our DFT code, 5 runs (144 atoms): 38 to 54 s each on one H200.", "r²SCAN+rVV10 search for a lower electronic state in our DFT code, 6 runs (144 atoms): 231 to 474 s each on 16 vCPUs (AMD EPYC, Intel Xeon).", "screened hybrid single point in our DFT code (144 atoms): 48 s on one H200.", "screened hybrid single point with a search for a lower electronic state in our DFT code, 5 runs (144 atoms): 61 to 132 s each on one H200.", "rev-vdW-DF2 single point in our DFT code (144 atoms): 47 s on 16 vCPUs (AMD EPYC).", "rev-vdW-DF2 relaxation with a search for a lower electronic state in our DFT code, 5 runs (144 atoms): 91 to 586 s each on 16 vCPUs (AMD EPYC, Intel Xeon).", "r²SCAN+rVV10 spin–orbit single point in our DFT code (144 atoms): 16 s on one H200.", "r²SCAN+rVV10 spin–orbit single point with a search for a lower electronic state in our DFT code, 5 runs (144 atoms): 14 to 43 s each on one H200."]}